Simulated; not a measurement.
{"formula": "Y4Rh9Ge5", "space_group": "R-3m", "property": "a calculation that gave no result", "of": {"calculation": "a metal's optical spectrum", "settings": {"wavelength": 633, "thickness": 10, "windows": true}}, "method": {"name": "a metal's optical spectrum, for the crystal as relaxed in r²SCAN", "program": "dft"}, "structure": {"cell": {"a": 5.537, "c": 34.576}, "sites": [["Y", "6c", 0, 0, 0.3522], ["Y", "6c", 0, 0, 0.4497], ["Rh", "9d", 0.5, 0, 0.5], ["Rh", "18h", 0.1655, 0.8345, 0.7236], ["Ge", "3a", 0, 0, 0], ["Ge", "6c", 0, 0, 0.1112], ["Ge", "6c", 0, 0, 0.222]], "relaxed_in": "r²SCAN", "starting_structure": "a calculated one from the Materials Cloud three-dimensional crystals database, as copied in the data set Massive Atomic Diversity"}, "ground_state": {"method": "r²SCAN", "program": "dft", "energy_above_hull_meV_per_atom": 13, "magnetic_order": "none"}, "notes_on_the_results": {"notes": ["It was stopped before it finished."]}, "run_times": {"this_calculation": ["r²SCAN single point with independent-particle optics, unfinished (18 atoms, 242 k-points, 156 empty bands): 5.0 h on 16 vCPUs (AMD EPYC)."]}}